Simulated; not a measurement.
{"formula": "MgZrBi", "space_group": "P4/nmm", "property": "phonon-limited electrical resistivity", "method": {"name": "Harmonic phonons and their coupling to the electrons by linear response in PBEsol, with spin–orbit coupling, and then the Boltzmann equation, whose result our own script scales to the converged plasma energy", "program": "dft", "known_error": "In our tests on 16 heavy metals it gave 0.6 to 1.3 times the measured resistivities, and typically 0.85 times."}, "notes": ["The mesh of phonons stands for a supercell 12 Å wide. The electrons' smearing of 0.4 eV, with which the phonons were calculated, can hide a weak charge-density wave. For the sums over the Fermi surface, the phonons and their coupling were interpolated onto a much denser mesh.", "The resistivity that is given without an axis is the inverse of the conductivity's mean over directions, the mean free path is a mean too, and the plasma energy a root mean square.", "In our tests on 19 superconductors, which were without spin–orbit coupling, λ in PBEsol missed the value inferred from experiment by a factor of 1.4 on average.", "It's in PBEsol since we don't run r²SCAN's linear response with spin–orbit coupling."], "caution": "Some of these results are doubtful; see the notes after them.", "structure": {"origin_choice": 2, "cell": {"a": 4.405, "c": 7.555}, "sites": [["Mg", "2c", 0.25, 0.25, 0.3106], ["Zr", "2a", 0.75, 0.25, 0], ["Bi", "2c", 0.25, 0.25, 0.7045]], "relaxed_in": "r²SCAN", "starting_structure": "a calculated one from the Alexandria database"}, "values": {"resistivity_300K_microohm_cm": 15, "resistivity_by_axis_300K_microohm_cm": {"a": 11, "c": 230}, "resistivity_rise_300K_percent_per_K": 0.36, "resistivity_77K_microohm_cm": 2.4, "resistivity_of_8nm_wire_along_best_of_three_axes_300K_microohm_cm": 34, "current_weighted_mean_free_path_300K_nm": 23, "drude_lifetime_300K_fs": 41, "electronic_thermal_conductivity_by_wiedemann_franz_300K_W_per_m_K": 47, "plasma_energy_eV": 2.8, "plasma_energy_by_axis_eV": {"a": 3.4, "c": 0.66}, "root_mean_square_fermi_speed_1e6_m_per_s": 0.54, "states_of_both_spins_at_fermi_level_per_eV_per_atom": 0.24, "electron_phonon_coupling_lambda": 0.1, "transport_electron_phonon_coupling": 0.11, "phonon_energy_below_which_half_of_the_transport_coupling_lies_meV": 19, "phonon_energy_below_which_half_of_the_resistivity_at_77K_lies_meV": 16}, "ground_state": {"method": "r²SCAN", "program": "dft", "energy_above_hull_meV_per_atom": 0, "magnetic_order": "none"}, "notes_on_the_results": {"notes": ["The values aren't for the structure given, but for the one to which it relaxes again in PBEsol without spin–orbit coupling, where its volume is 2.3% smaller.", "In μΩ cm, the resistivity is 1207 times the transport coupling, λ_tr, over the square of the plasma energy in eV, times 0.96 for how fully 300 K excites the phonons, and times 0.95 for the rest: the current favours the states that scatter least, and the bands change within kT of the Fermi level. The rise with temperature and the value at 77 K are by Ziman's formula, which at 77 K lay 10 to 80% above the full Boltzmann equation in our tests.", "The wire is a square one along a, the best of three directions at right angles, whose walls scatter every electron diffusely. Wires in other directions may differ: in our two tests on cubic metals, they gave up to 7% more in NiAl, and about twice as much in ReO₃.", "The mean free path isn't scaled to the converged plasma energy, and its convergence with the mesh for the Fermi surface wasn't checked. With an eighth of the points on the mesh for the Fermi surface, the resistivity comes out 2% higher, and changes by up to 4% along single directions, and the wire's differs by 1%. The full mesh's density of states is within 3% of the converged one. The phonons' own mesh wasn't refined. At q = (0, 0, 0.5), q = (0.5, 0, 0.5) and q = (0.5, 0.5, 0.5) in the reciprocal axes of the cell that is given, where a distortion would double the primitive cell, the phonons are merely interpolated, so an instability there could be missed."]}, "run_times": {"this_property": ["PBEsol single point, 2 runs (6 atoms): 2 s (75 k-points) and 10 s (640 k-points) on 4 vCPUs (Intel Xeon).", "PBEsol relaxation (6 atoms, 294 k-points, 5 steps): 11 s on 4 vCPUs (Intel Xeon).", "PBEsol+SOC DFPT electron–phonon coupling with its ground state, Boltzmann resistivity and Eliashberg equations (6 atoms, 216 k-points, 8-point q-mesh, 8,000-point fine k- and q-mesh): 44 min on 60 vCPUs (Intel Xeon).", "Together these used 44 vCPU-hours."]}}